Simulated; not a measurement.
{"formula": "La2Zn4SnGe3", "space_group": "P-4m2", "property": "optical response and colour of a metal", "method": {"name": "r²SCAN", "program": "dft", "known_error": "In our tests on 21 metals, its reflectance near 633 nm missed the measured one by 4 percentage points in the median, but by 19 to 28 in copper, TiN and AuAl₂, and in an earlier test by 38 in VN."}, "notes": ["The spectrum is that of independent particles, without local fields or spin–orbit coupling. The free electrons' damping isn't calculated, but taken as 0.1 eV. The transitions between bands are smeared by 0.1 eV, and their lifetimes, which would smooth peaks and dips, are left out.", "A reflectance is a flat surface's at normal incidence, and the colour is that of its mirror reflection in daylight. They and ε are means over polarisations. The film is free-standing and has that mean ε, and the sunlight is AM1.5G. The sphere is far smaller than the wavelength, and a value for a range is a mean over photon energy. The dip is the lowest clear local minimum from 390 to 750 nm, and its place is only rough.", "r²SCAN misplaces the f levels of La, so the transitions from or to them are unreliable.", "The lowest plasmon is taken as the first energy at which ε₁ rises through zero with an ε₂ under 2, or under 5 if that zero is sharp. The strongest peak of energy loss can lie far higher. Over 8 eV ε₁ often grazes zero, so the plasmon can be many eV wide, and another zero could have counted. Its energy hasn't been tested against measurement.", "The remaining notes are on the crystal's structure and ground state.", "r²SCAN puts grey tin, the reference for Sn, about 0.1 eV per atom too far below white tin, the metal (against the real difference in Mehl et al., arXiv:2010.07168). So a metal's formation energy can be about 0.1 eV too high for each Sn atom, as our fit to measured intermetallics also finds, with a wide scatter. That changes its energy above the hull only where elemental Sn is a competing phase."], "structure": {"cell": {"a": 4.536, "c": 10.103}, "sites": [["La", "2g", 0, 0.5, 0.2449], ["Zn", "1a", 0, 0, 0], ["Zn", "1b", 0.5, 0.5, 0], ["Zn", "2g", 0, 0.5, 0.6352], ["Sn", "1c", 0.5, 0.5, 0.5], ["Ge", "1d", 0, 0, 0.5], ["Ge", "2g", 0, 0.5, 0.875]], "relaxed_in": "r²SCAN", "starting_structure": "a calculated one from the Alexandria database"}, "values": {"unscreened_plasma_energy_of_free_electrons_eV": 4.59, "least_unscreened_plasma_energy_over_polarisations_eV": 1.76, "polarisation_of_plasmon_and_onset": "across c", "lowest_plasmon_eV": 13.69, "interband_onset_eV": null, "reflectance_percent": {"450 nm": 58, "550 nm": 60, "633 nm": 60, "650 nm": 61}, "permittivity_at_633_nm": {"ε1": -1.9, "ε2": 27}, "dip_in_reflectance": {"wavelength_nm": 450, "reflectance_percent": 58}, "interband_ε2": {"0.5 eV": 46, "0.75 eV": 43, "1 eV": 39, "1.25 eV": 30, "1.5 eV": 30, "2 eV": 27, "3 eV": 19, "5 eV": 6.2}, "plasmonic_quality_−ε1/ε2_at_633_nm": 0.07, "colour_CIELAB": {"L*": 82, "a*": 0, "b*": 1, "C*": 1}, "sunlight_absorbed_by_an_opaque_piece_percent": 37, "daylight_through_a_10_nm_film_percent": 17, "width_of_hyperbolic_range_eV": 0.0, "absorption_of_a_small_sphere_in_water_um2_per_um3": {"400 to 700 nm": 12, "700 to 1350 nm": 4.0}, "mean_interband_ε2_from_800_to_2500_nm": 37}, "ground_state": {"method": "r²SCAN", "program": "dft", "energy_above_hull_meV_per_atom": 65, "magnetic_order": "none"}, "notes_on_the_results": {"notes": ["The free electrons' plasma energy is 4.59 eV (5.5 across c and 1.8 along c). The plasmon is given for light polarised across c, where the crystal conducts best. With the transitions between bands, the lowest plasmon lies at 13.69 eV, where that polarisation's ε₁ rises through zero and ε₂, with the free electrons' part, is 0.38.", "For light polarised across c, the ε₂ of the transitions between bands is already over 1 at 0.3 eV, the lowest energy that is looked at, so no onset is given. A clear window, in which it stays under 1 just above the plasmon, is looked for only where the plasmon lies under 5 eV.", "At 633 nm, by axis, ε is −3.8 + 24i across c and 2.0 + 32i along c.", "The absorption of a small sphere of it in water has no strong, clear peak between 0.5 and 5 eV, but rises to 78 μm² per μm³ by 5 eV. The sphere's plasmon needs ε₁ near −3.5 and a small ε₂.", "From 0.3 eV, the lowest energy that is looked at, to 2.16 eV, ε₁ is negative for one polarisation and positive for another. But to count as hyperbolic it has to be larger in size than ε₂ in both, and no such range is 0.05 eV wide. Within that stretch it comes nearest at 0.60 eV, where ε is −54 + 60i across c and 31 + 35i along c."]}, "run_times": {"this_property": ["r²SCAN single point with independent-particle optics (10 atoms, 294 k-points, 147-point k-mesh for the optics, 149 bands, k·p interpolation between the k-points): 3.1 min on 4 vCPUs (Intel Xeon)."]}}